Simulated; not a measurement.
{"material": "amorphous Zn₄₂Ge₃₀W₂₀In₈ oxide", "nominal_atomic_percent": {"Ge": 10.95, "In": 2.92, "O": 63.5, "W": 7.3, "Zn": 15.33}, "how_its_cells_were_made": "The learned potential PET-MAD-S 1.6 cooled 6 melts of about 100 atoms (starting temperature 2900 to 3500 K) at 65 to 78 K/ps, with its pressure corrected to DFT's, to 45% of their starting temperature, and then to 300 K in a few ps. VASP, in r²SCAN+rVV10 without spin, then relaxed each glass's atoms and volume at 0 K. Springs kept the hot anions from pairing. So fast a quench leaves more disorder than a real glass has, and the composition may really crystallise or unmix.", "cell": "Number 2 of 6. One cell's values scatter about the glass's.", "atoms_in_the_cell": {"Ge": 11, "In": 4, "O": 64, "W": 7, "Zn": 15}, "structure": {"method": "A learned potential's quench, last relaxed in r²SCAN+rVV10 by our DFT code.", "cubic_cell_side_angstrom": 11.094, "positions_angstrom": {"Ge": [[7.58, 3.74, 8.58], [8.39, 10.51, 2.28], [3.85, 3.6, 7.52], [7.08, 0.52, 8.14], [5.12, 2.98, 4.58], [3.9, 0.21, 4.11], [10.34, 2.31, 8.56], [7.45, 8.19, 6.35], [4.45, 2.9, 1.56], [4.2, 6.36, 5.07], [10.22, 10.72, 7.27]], "In": [[7.17, 5.16, 0.86], [9.39, 5.84, 7.22], [1.99, 9.32, 6.19], [6.1, 0.04, 0.45]], "O": [[0.06, 5.0, 0.62], [7.02, 9.3, 5.06], [8.1, 0.84, 1.13], [1.56, 8.48, 4.22], [2.89, 2.36, 0.99], [4.13, 6.8, 9.5], [2.42, 4.33, 10.22], [8.62, 3.62, 1.8], [2.62, 4.74, 6.96], [9.26, 9.77, 0.74], [6.74, 6.76, 5.42], [8.49, 6.85, 0.84], [0.49, 4.64, 3.75], [10.82, 8.0, 10.91], [2.24, 10.83, 1.01], [0.07, 5.01, 6.48], [7.38, 5.23, 7.68], [3.26, 10.83, 5.65], [5.75, 1.75, 1.69], [1.5, 6.53, 9.59], [7.76, 3.96, 10.31], [2.47, 8.86, 10.29], [11.01, 1.19, 7.42], [9.35, 9.09, 2.98], [4.26, 9.99, 3.06], [6.89, 3.27, 4.39], [5.0, 4.56, 8.4], [8.23, 0.54, 3.71], [0.52, 3.26, 9.25], [4.13, 7.06, 6.65], [4.79, 9.42, 11.05], [9.17, 3.37, 7.8], [11.07, 10.07, 5.9], [10.21, 5.53, 9.13], [4.38, 0.65, 10.42], [2.6, 5.72, 4.57], [3.33, 2.2, 8.37], [8.86, 5.1, 5.11], [6.62, 8.14, 7.85], [3.3, 10.3, 8.25], [5.91, 0.15, 6.92], [5.68, 6.87, 0.54], [1.45, 2.7, 5.51], [4.23, 3.56, 3.19], [10.87, 7.14, 2.4], [10.35, 9.82, 8.76], [6.7, 2.25, 8.32], [8.48, 0.06, 7.06], [0.29, 2.21, 1.51], [5.18, 4.22, 0.63], [5.37, 1.16, 4.34], [3.07, 7.4, 1.36], [1.37, 7.97, 7.49], [5.24, 4.88, 5.17], [4.6, 7.45, 3.78], [4.37, 2.63, 6.13], [9.52, 1.49, 9.86], [1.59, 0.57, 9.83], [7.24, 10.86, 9.69], [2.72, 1.32, 3.42], [6.79, 9.78, 2.0], [0.43, 11.05, 2.99], [7.1, 5.71, 2.92], [9.13, 7.76, 6.5]], "W": [[0.62, 5.04, 10.04], [9.79, 7.97, 1.24], [4.21, 7.72, 0.02], [3.0, 10.6, 10.01], [7.2, 5.21, 4.59], [1.32, 4.4, 5.41], [1.51, 0.99, 2.05]], "Zn": [[10.57, 3.93, 2.18], [5.94, 8.85, 3.48], [10.89, 9.52, 4.05], [4.07, 0.72, 7.22], [3.06, 8.5, 2.97], [9.21, 10.63, 10.13], [7.09, 0.13, 5.24], [5.67, 6.48, 7.91], [2.67, 6.64, 7.94], [2.36, 2.39, 10.1], [1.13, 6.62, 3.56], [0.68, 8.43, 9.26], [8.81, 2.47, 0.23], [7.55, 2.13, 2.71], [4.24, 4.85, 10.19]]}}, "density": {"method": "The volume that VASP's r²SCAN+rVV10 gave after the learned potential's quench.", "known_error": "It was 4% from the measured density (root mean square) in 45 oxide glasses and dense films.", "g_per_cm3": 5.53}, "thermal_conductivity": {"method": "Calculated by the harmonic theory of Allen and Feldman, in r²SCAN+rVV10 without spin, by our plane-wave PAW DFT code. That relaxed the cell's atoms again at its volume, to 0.003 eV/Å, and found its force constants by perturbation theory, at 500 eV and Γ. They were interpolated to 4×4×4 wavevectors, with the long-ranged forces of the Born charges. A mode's diffusivity sums its couplings to the others by the heat flux, and we gave that sum's delta function a Gaussian's standard deviation of 1 meV, which is four spacings of the lower half of the modes. The modes have Bose–Einstein statistics, and the structure is frozen at every temperature. Anharmonicity, the long free paths of sound waves, any electrons' heat and a film's interfaces are left out.", "known_error": "It usually reads low, and it failed its check on films. For about 55 bulk oxide glasses at room temperature, it gave a median 0.8 of the measured value, and 0.65 to 1.1 for eight in ten. About a quarter of those were measured as diffusivities, which we multiplied by our own heat capacities. For 19 oxide and nitride films the median was 0.8 too, but that range was 0.5 to 1.6, and it predicted the changes between one laboratory's films no better than assuming none. In–Zn and In–Ga–Zn oxides read 0.45 to 0.75, and no oxide of Hf or Zr could be checked. Other temperatures are nearly unchecked, and the cold values can be much lower still, as Si₃N₄'s was at 100 K.", "at_300_k_w_per_m_k": 0.577, "along_x_y_and_z_at_300_k_w_per_m_k": [0.515, 0.606, 0.611], "by_temperature_w_per_m_k": {"100 K": 0.355, "150 K": 0.449, "200 K": 0.508, "250 K": 0.548, "300 K": 0.577, "400 K": 0.614, "500 K": 0.636, "600 K": 0.649}}, "dielectric_response": {"method": "Perturbation theory in r²SCAN+rVV10 by our DFT code, on a shifted 2×2×2 mesh, with the ions' part from the harmonic modes at Γ. One soft mode can dominate that part in a cell.", "known_error": "These weren't themselves checked against measurements. In 356 oxide cells both constants were a median 2% above those of a method in VASP, whose static constant erred by about 25% against measured oxides. That one was 1.6 to 1.8 times too high for five of nine films with much La or Zr, and only 0.4 to 0.6 of the four highest measured constants, those of Nb₂O₅, SrTa₂O₆, LaLuO₃ and a bismuth borate.", "electronic_dielectric_constant": 3.58, "static_dielectric_constant": 10.4, "mean_born_charges_e": {"Ge": 3.41, "In": 3.61, "O": -1.88, "W": 4.91, "Zn": 2.26}}, "run_times": ["r²SCAN+rVV10 relaxation, perturbation theory with a field and Allen–Feldman sums in our DFT code (101 atoms): 623 s on 16 vCPUs (AMD EPYC)."]}